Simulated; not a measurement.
{"formula": "BaCaTe4", "space_group": "P4/nbm", "property": "point defect", "of": {"defect": "Sb on Te's site"}, "method": {"name": "HSE06 supercell at one k-point, with the atoms held where r²SCAN+rVV10 left them after a search in PBEsol, and corrected for its size", "program": "VASP 6.6.1, with our DFT code for the band gap and the permittivities, and pydefect 0.10.1 for the correction", "known_error": "Only two deep acceptors' levels were checked, which were 0.06 and 0.13 eV deeper than measured."}, "notes": ["Charges from +1 to −1 were calculated, in a supercell of 48 atoms whose images lie 13.0 Å apart. There, at one mean-value k-point, away from Γ, VASP relaxed nine defect structures with PBEsol, and then, with r²SCAN+rVV10, the best at each charge that the defect held. A relaxation stops, often at its first step in the second functional, once it is predicted to gain under 4 meV more in the first or 8 meV in the second, and that gain is counted. One that runs out of steps may have up to 50 meV left. The size correction (after Kumagai and Oba) uses a static permittivity of 10.6 to 14.0 by axis.", "Only the nearest neighbours are listed, so longer bonds may be left out.", "A shallow level's depth isn't the hybrid's own, since the model takes its mass and permittivity from the study in r²SCAN."], "caution": "The crystal's structure or ground state is in some doubt; see the notes after the results.", "structure": {"origin_choice": 2, "cell": {"a": 7.005, "c": 8.461}, "sites": [["Ba", "2a", 0.25, 0.25, 0], ["Ca", "2b", 0.25, 0.25, 0.5], ["Te", "8m", 0.1091, 0.8909, 0.2734]], "relaxed_in": "r²SCAN+rVV10", "starting_structure": "a calculated one from the Alexandria database"}, "values": {"host_band_gap_eV": 0.85, "stable_charges": [0, -1], "transition_levels": [{"charges": "0/-1", "above_valence_band_eV": 0.03, "below_conduction_band_eV": 0.82, "kind": "shallow acceptor"}]}, "ground_state": {"method": "r²SCAN+rVV10", "program": "our DFT code", "energy_above_hull_meV_per_atom": 34, "magnetic_order": "none"}, "notes_on_the_results": {"notes": ["VASP then ran HSE06 on two of the defect's structures and on the perfect cell, with the atoms held. Those are the states that were stable in r²SCAN or might become so, and the hybrid hasn't tested any other charge. The valence-band top is the perfect cell's highest level, moved by r²SCAN's step from its k-point to the true top, and the gap of 0.9 eV is HSE06's by our DFT code. These values leave out spin–orbit coupling, which narrows the ground state's gap by 0.05 eV.", "As the Fermi level rises through the gap, the defect's charge goes from 0 to −1. (0/−1) is shallow: no deeper state of its hole was found, and a hydrogen-like model with a calculated band mass of 0.36 free-electron masses binds it by roughly 0.03 eV. No positive state was found to be stable in the gap.", "Counting from the valence-band top, the study from r²SCAN+rVV10's energies, in the same gap, has (0/−1) shallow, about 0.03 eV from the valence-band top by a hydrogen-like model.", "At a charge of −1, it has 2 Te at 2.82 to 3.29 Å and 2 Ca at 3.36 to 3.46 Å, where Te had 1 Te at 2.79 Å and 2 Ca at 3.31 Å.", "The remaining notes are on the crystal's structure and ground state.", "In r²SCAN+rVV10, a gap as narrow as this crystal's is often half the real one, or less."]}, "run_times": {"this_property": ["Our DFT code, r²SCAN single point, 2 runs (12 atoms): 8 s (36 k-points) and 15 s (96 k-points) on 4 vCPUs.", "Our DFT code, r²SCAN single point with band energies, 3 runs (12 atoms): from 11 s (54 k-points, bands at 4 k-points) to 2.0 min (64 k-points, bands at 39 k-points) on 4 vCPUs, summing to 2.4 min.", "Our DFT code, HSE06 single point with band energies (12 atoms, 32 k-points, bands at 1 k-point): 91 s on 16 vCPUs (Intel Xeon 6975P-C).", "Our DFT code, r²SCAN DFPT Γ-point phonons, permittivity and Born charges with their ground state (12 atoms, 64 k-points, further k-points of its own for the field's response): 81 s on 16 vCPUs (AMD EPYC).", "pydefect, finite-size charge corrections, 9 runs: 2 to 3 s each on 4 vCPUs, summing to 26 s.", "Its runs, timed or not, include those on the perfect crystal, and the semilocal search for the defect's structures."]}}